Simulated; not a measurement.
{"formula": "ZnS", "space_group": "R3m", "property": "Bader charges", "method": {"name": "r²SCAN, with Bader's analysis of the density", "program": "our DFT code", "known_error": "In our tests on over 100 crystals, our DFT code's and VASP's mean charges of an element differed by 0.01 e in the median, and by about 0.3 e at most, in perchlorates, where our DFT code's match a calculation with all the electrons."}, "notes": ["A Bader charge is not an oxidation state: in a salt it's usually smaller, and in an alloy it also counts how the atoms share the space.", "Our own script averages the atoms' charges, and gives any maximum of the density on a bond between two like atoms of a non-metal or metalloid to those atoms.", "The remaining notes are on the crystal's structure and ground state.", "The gap in r²SCAN is typically 20 to 30% too narrow, by our tests."], "structure": {"cell": {"a": 3.807, "c": 46.802}, "sites": [["Zn", "3a", 0, 0, 0], ["Zn", "3a", 0, 0, 0.1334], ["Zn", "3a", 0, 0, 0.2667], ["Zn", "3a", 0, 0, 0.4001], ["Zn", "3a", 0, 0, 0.5335], ["S", "3a", 0, 0, 0.0499], ["S", "3a", 0, 0, 0.1833], ["S", "3a", 0, 0, 0.3166], ["S", "3a", 0, 0, 0.45], ["S", "3a", 0, 0, 0.5834]], "relaxed_in": "r²SCAN", "starting_structure": "a measured one from the Crystallography Open Database"}, "values": {"mean_charges_e": {"Zn": 0.97, "S": -0.97}, "mean_basin_volumes_Å3": {"Zn": 13.1, "S": 26.1}}, "ground_state": {"method": "r²SCAN", "program": "our DFT code", "energy_above_hull_meV_per_atom": 0, "magnetic_order": "none"}, "run_times": {"this_property": ["Our DFT code, r²SCAN single point with Bader charges (10 atoms, 200 k-points): 12 s on 4 vCPUs (AMD EPYC)."]}}